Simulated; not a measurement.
{"material": "amorphous Si₀.₇Sc₀.₃O₁.₈₅ on Si", "family": "amorphous insulators on silicon, germanium and other cubic channels", "design": {"channel": "Si", "host": "Si", "guest": "Sc", "share": 0.3, "nitrogen": 0}, "what": "one cell of amorphous Si₀.₇Sc₀.₃O₁.₈₅", "formula": "Sc12O74Si28", "method": "Quenched from the melt with the learned potential PET-MAD, which also gave the vibrations, and relaxed with its cell in r²SCAN (our DFT code). The gap with vibrations is from one snapshot, so its difference from the gap at rest is noisy. A gap is at Γ. It passes over one filled level for every 20 anions, and up to as many empty ones that are spread over fewer than ten atoms. The optical permittivity is from r²SCAN in VASP.", "check_against_measurements": {"summary": "This method failed its check, against internal photoemission from one group on 12 channels and photoemission from seven groups on silicon. Between channels, a change in the insulator's conduction edge over the channel's valence edge was 0.68 eV off (root mean square), where 0.5 was allowed and predicting no change gives 0.70. A change of insulator was 0.69 eV off for electrons, against 0.64, and 0.87 for holes, against 0.92. Without silica, both were about twice as far off as predicting no change. Against internal photoemission, the conduction edges of insulators other than silica lay 0.5 eV too low on silicon, on average, and 0.5 eV too high on germanium. Barriers for holes were 0.7 eV too high on average, and Al₂O₃'s and HfO₂'s on silicon 0.9 to 2.3 eV too high. Nine of the alloy channels weren't compared, SiGe among them. The channel's gap, which the barrier for electrons subtracts, is unchecked, as are the density, the permittivity and the bonds.", "properties": {}}, "caveats": ["By our own rule, a cell is partly crystallised if its cations' strongest Bragg peak is over half a perfect crystal's. Glassy ones have 0.15 to 0.4 of it, and some lie between.", "The hybrid's gaps of these glasses can miss those of real films by about 2 eV either way. Silica's is 9.9 eV against a measured 8.9 (Afanas'ev and Stesmans, 2000)."], "quench_ps": 14.1, "partly_crystallised": false, "density_g_cm3": 2.515, "optical_permittivity_zz": 2.479, "gap_ev": {"r2scan": 4.829, "hse06": 6.073, "dielectric_dependent_pbe0": 8.363, "dielectric_dependent_pbe0_with_vibrations": 8.234}, "cations": {"Sc": {"anions_around": 5.5, "median_bond_angstrom": 2.104}, "Si": {"anions_around": 4.0, "median_bond_angstrom": 1.617}}, "largest_force_left_ev_angstrom": 0.026, "structure_from_learned_potential": {"lattice_angstrom": [[11.708, 0.0, 0.0], [0.0, 11.708, 0.0], [0.0, 0.0, 11.708]], "sites_fractional": [["Si", 0.8512, 0.4213, 0.5284], ["Sc", 0.6428, 0.81, 0.2079], ["Sc", 0.4158, 0.1947, 0.3824], ["Sc", 0.3951, 0.916, 0.375], ["Si", 0.9283, 0.8843, 0.1325], ["O", 0.1847, 0.4132, 0.1145], ["O", 0.7061, 0.119, 0.5762], ["O", 0.4438, 0.9436, 0.908], ["Si", 0.8987, 0.6793, 0.9814], ["O", 0.2432, 0.9303, 0.8003], ["O", 0.7903, 0.5458, 0.5267], ["O", 0.1599, 0.4673, 0.4821], ["Si", 0.4782, 0.4224, 0.239], ["O", 0.8943, 0.9975, 0.5668], ["O", 0.4608, 0.0494, 0.2876], ["O", 0.0248, 0.2417, 0.3143], ["O", 0.3392, 0.6146, 0.4525], ["O", 0.5569, 0.8872, 0.5909], ["O", 0.2552, 0.8562, 0.3077], ["Sc", 0.5214, 0.6668, 0.8194], ["O", 0.0253, 0.9416, 0.7324], ["Si", 0.7452, 0.7565, 0.7799], ["Sc", 0.1447, 0.7621, 0.0071], ["Si", 0.407, 0.2843, 0.8923], ["O", 0.6053, 0.6674, 0.1566], ["O", 0.12, 0.6786, 0.4597], ["Si", 0.106, 0.4577, 0.6102], ["O", 0.0219, 0.6161, 0.9904], ["O", 0.1025, 0.0413, 0.9543], ["Sc", 0.0798, 0.459, 0.9745], ["O", 0.4398, 0.7225, 0.9699], ["Si", 0.9214, 0.8967, 0.6542], ["Si", 0.3266, 0.0955, 0.6039], ["O", 0.839, 0.6911, 0.856], ["O", 0.5388, 0.2418, 0.9019], ["O", 0.1922, 0.5642, 0.2871], ["O", 0.6009, 0.1118, 0.1219], ["Si", 0.6864, 0.628, 0.5593], ["O", 0.3858, 0.4442, 0.5805], ["Si", 0.6303, 0.8601, 0.479], ["O", 0.5567, 0.5821, 0.5361], ["Si", 0.8478, 0.3044, 0.9357], ["O", 0.9427, 0.0202, 0.1133], ["Si", 0.2206, 0.6074, 0.7909], ["Si", 0.2063, 0.5821, 0.4218], ["O", 0.36, 0.0449, 0.4782], ["O", 0.6851, 0.655, 0.6981], ["O", 0.4965, 0.902, 0.1205], ["O", 0.7641, 0.2599, 0.8338], ["Si", 0.1262, 0.1717, 0.2577], ["Si", 0.4161, 0.8522, 0.0071], ["O", 0.0556, 0.8435, 0.188], ["O", 0.1798, 0.8483, 0.596], ["O", 0.4446, 0.2885, 0.2261], ["O", 0.3839, 0.5057, 0.1752], ["O", 0.9649, 0.7823, 0.588], ["Si", 0.7939, 0.0544, 0.4938], ["O", 0.1837, 0.3578, 0.6673], ["O", 0.3006, 0.2014, 0.9239], ["O", 0.2807, 0.8708, 0.0364], ["O", 0.9459, 0.8109, 0.0119], ["O", 0.0516, 0.8789, 0.4089], ["O", 0.6028, 0.4282, 0.1827], ["O", 0.9696, 0.4325, 0.6045], ["O", 0.3937, 0.3743, 0.9985], ["O", 0.2515, 0.2218, 0.2833], ["O", 0.7076, 0.7446, 0.4915], ["O", 0.3612, 0.615, 0.7813], ["Si", 0.6472, 0.2438, 0.5671], ["Si", 0.1602, 0.9458, 0.6967], ["Si", 0.3209, 0.344, 0.6482], ["O", 0.1423, 0.5734, 0.6801], ["O", 0.9206, 0.1948, 0.9863], ["O", 0.8094, 0.8523, 0.1892], ["O", 0.1712, 0.7195, 0.8508], ["O", 0.8065, 0.256, 0.2306], ["O", 0.4152, 0.0675, 0.7016], ["Sc", 0.6715, 0.2664, 0.141], ["Si", 0.4853, 0.0465, 0.1488], ["Si", 0.0808, 0.796, 0.5144], ["Si", 0.2441, 0.5267, 0.1683], ["O", 0.5586, 0.2441, 0.4614], ["O", 0.3826, 0.3395, 0.7693], ["O", 0.8044, 0.8619, 0.7167], ["O", 0.3681, 0.092, 0.0925], ["O", 0.1106, 0.1853, 0.117], ["O", 0.7552, 0.3608, 0.0248], ["O", 0.7518, 0.3364, 0.5696], ["O", 0.2162, 0.4989, 0.8811], ["O", 0.5526, 0.5442, 0.9251], ["O", 0.1945, 0.0669, 0.6336], ["Si", 0.1265, 0.9022, 0.2957], ["Sc", 0.2728, 0.0271, 0.9318], ["Sc", 0.6651, 0.5405, 0.0616], ["Si", 0.8894, 0.2553, 0.3373], ["O", 0.8116, 0.6187, 0.0635], ["O", 0.124, 0.0382, 0.2835], ["O", 0.8538, 0.1457, 0.4128], ["O", 0.5493, 0.8341, 0.3654], ["O", 0.6476, 0.0701, 0.8062], ["O", 0.8855, 0.3783, 0.4028], ["O", 0.2412, 0.6269, 0.0736], ["Sc", 0.5373, 0.9621, 0.7569], ["Sc", 0.3004, 0.2541, 0.1074], ["O", 0.3353, 0.2323, 0.5656], ["O", 0.7191, 0.9562, 0.4306], ["Sc", 0.3769, 0.5462, 0.97], ["Si", 0.0174, 0.1089, 0.035], ["Si", 0.4414, 0.5256, 0.4861], ["Si", 0.6384, 0.2058, 0.8087], ["O", 0.4726, 0.4546, 0.3727], ["O", 0.6284, 0.8042, 0.8362], ["O", 0.5886, 0.2613, 0.6906], ["O", 0.9467, 0.3942, 0.9024]]}, "structure_after_r2scan": {"lattice_angstrom": [[10.953, -0.083, -0.431], [-0.083, 12.224, -0.329], [-0.431, -0.329, 12.405]], "sites_fractional": [["Si", 0.8471, 0.4206, 0.5435], ["Sc", 0.637, 0.7973, 0.174], ["Sc", 0.4157, 0.2036, 0.38], ["Sc", 0.4238, 0.9363, 0.3742], ["Si", 0.925, 0.8925, 0.1225], ["O", 0.1709, 0.4132, 0.1111], ["O", 0.7252, 0.1366, 0.5637], ["O", 0.4526, 0.9487, 0.9263], ["Si", 0.8707, 0.7001, 0.957], ["O", 0.289, 0.9233, 0.7762], ["O", 0.79, 0.5303, 0.4916], ["O", 0.1263, 0.4943, 0.4929], ["Si", 0.481, 0.4208, 0.2502], ["O", 0.9155, 0.0155, 0.5888], ["O", 0.4674, 0.075, 0.2857], ["O", 0.0146, 0.2394, 0.3063], ["O", 0.3311, 0.5979, 0.4632], ["O", 0.5221, 0.8793, 0.5052], ["O", 0.2711, 0.871, 0.3033], ["Sc", 0.5522, 0.6693, 0.8997], ["O", 0.054, 0.9184, 0.7244], ["Si", 0.7512, 0.7588, 0.7452], ["Sc", 0.1377, 0.7545, 0.0275], ["Si", 0.3916, 0.2641, 0.8769], ["O", 0.6628, 0.6477, 0.1912], ["O", 0.1115, 0.6909, 0.4284], ["Si", 0.1053, 0.4803, 0.6199], ["O", 0.9766, 0.6207, 0.0045], ["O", 0.0956, 0.0476, 0.9526], ["Sc", 0.0641, 0.4797, 0.9842], ["O", 0.503, 0.7599, 0.025], ["Si", 0.9313, 0.9005, 0.644], ["Si", 0.3339, 0.0944, 0.5872], ["O", 0.8581, 0.7151, 0.829], ["O", 0.5336, 0.2333, 0.894], ["O", 0.1833, 0.5409, 0.294], ["O", 0.6009, 0.1263, 0.1201], ["Si", 0.6973, 0.6231, 0.5313], ["O", 0.3939, 0.4327, 0.5835], ["Si", 0.6394, 0.8474, 0.4406], ["O", 0.5604, 0.5718, 0.5261], ["Si", 0.8399, 0.2989, 0.9543], ["O", 0.9387, 0.0207, 0.1034], ["Si", 0.2214, 0.6111, 0.8192], ["Si", 0.1885, 0.5819, 0.4213], ["O", 0.3544, 0.0694, 0.4586], ["O", 0.73, 0.6578, 0.6572], ["O", 0.4905, 0.9322, 0.134], ["O", 0.7592, 0.2501, 0.8494], ["Si", 0.1223, 0.1718, 0.2593], ["Si", 0.4258, 0.8719, 0.0227], ["O", 0.0591, 0.8559, 0.1832], ["O", 0.1968, 0.8385, 0.578], ["O", 0.4545, 0.2908, 0.2191], ["O", 0.3817, 0.4947, 0.1786], ["O", 0.9603, 0.8013, 0.5558], ["Si", 0.8116, 0.0545, 0.5013], ["O", 0.18, 0.3738, 0.6547], ["O", 0.3012, 0.1613, 0.8611], ["O", 0.2785, 0.8644, 0.0257], ["O", 0.9366, 0.8179, 0.0081], ["O", 0.0602, 0.8905, 0.3973], ["O", 0.6122, 0.4355, 0.2051], ["O", 0.9606, 0.4617, 0.6301], ["O", 0.3614, 0.3368, 0.9884], ["O", 0.2519, 0.2351, 0.2858], ["O", 0.7018, 0.7303, 0.4622], ["O", 0.3711, 0.6206, 0.8483], ["Si", 0.6495, 0.248, 0.5801], ["Si", 0.1885, 0.9322, 0.6771], ["Si", 0.3233, 0.345, 0.653], ["O", 0.1659, 0.5853, 0.6945], ["O", 0.9131, 0.1955, 0.0026], ["O", 0.8034, 0.861, 0.1733], ["O", 0.1544, 0.7107, 0.878], ["O", 0.7751, 0.2598, 0.2771], ["O", 0.4404, 0.0456, 0.6619], ["Sc", 0.6633, 0.2741, 0.1558], ["Si", 0.4822, 0.0669, 0.155], ["Si", 0.0829, 0.8047, 0.4906], ["Si", 0.2333, 0.5206, 0.1779], ["O", 0.5528, 0.2564, 0.4776], ["O", 0.3771, 0.3487, 0.7784], ["O", 0.8063, 0.8675, 0.6969], ["O", 0.3562, 0.1057, 0.087], ["O", 0.1118, 0.1777, 0.1254], ["O", 0.7568, 0.3575, 0.0459], ["O", 0.7408, 0.3558, 0.5979], ["O", 0.1973, 0.4995, 0.8858], ["O", 0.5394, 0.5309, 0.9811], ["O", 0.2022, 0.0482, 0.6191], ["Si", 0.1351, 0.915, 0.2938], ["Sc", 0.2664, 0.0186, 0.9173], ["Sc", 0.6853, 0.5323, 0.0901], ["Si", 0.886, 0.2394, 0.3623], ["O", 0.7359, 0.6617, 0.9857], ["O", 0.1274, 0.0458, 0.2851], ["O", 0.8748, 0.1198, 0.4106], ["O", 0.5766, 0.8465, 0.3167], ["O", 0.6368, 0.0581, 0.8074], ["O", 0.901, 0.3389, 0.4538], ["O", 0.2212, 0.6159, 0.0911], ["Sc", 0.5079, 0.9507, 0.7704], ["Sc", 0.292, 0.2555, 0.1196], ["O", 0.3305, 0.2284, 0.5881], ["O", 0.7429, 0.9442, 0.4506], ["Sc", 0.3646, 0.5028, 0.9814], ["Si", 0.0129, 0.107, 0.0363], ["Si", 0.4358, 0.5088, 0.4899], ["Si", 0.6313, 0.1889, 0.8087], ["O", 0.4514, 0.4377, 0.3756], ["O", 0.6207, 0.7851, 0.7971], ["O", 0.5877, 0.2397, 0.6936], ["O", 0.9381, 0.387, 0.9215]]}, "run_times": ["r²SCAN and HSE06 on the channel's crystal in our DFT code (8 atoms): 26 s on 16 vCPUs (Intel Xeon).", "melt, quench and vibrations of the glass with PET-MAD, 6 runs (114 atoms): 978 to 2,525 s each on 4 vCPUs (AMD EPYC, Intel Xeon).", "r²SCAN relaxation of the glass in our DFT code, 6 runs (114 atoms): 125 to 663 s each on 16 vCPUs (AMD EPYC, Intel Xeon).", "levels of the glass in our DFT code, once with HSE06 and twice with dielectric-dependent PBE0, 6 runs (114 atoms): 268 to 544 s each on 16 vCPUs (AMD EPYC, Intel Xeon).", "melt and quench of the insulator on the channel with PET-MAD, 10 runs (235 atoms): 844 to 1,925 s each on 16 vCPUs (AMD EPYC, Intel Xeon).", "r²SCAN relaxation of the stack in our DFT code, 10 runs (235 atoms): 101 to 236 s each on 16 vCPUs (AMD EPYC, Intel Xeon)."]}